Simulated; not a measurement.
{"formula": "Nb2MoO6", "space_group": "C2/m", "property": "effective masses", "method": {"name": "r²SCAN+U without spin–orbit coupling or phonons, as the bare bands' conductivity masses, averaged over each edge's carriers at 300 K", "program": "The DFT code and BoltzTraP2 26.3.1"}, "notes": ["A carrier's mass is the harmonic mean over directions.", "The distance to the next band is the least at one k-point, among the states within 0.1 eV of the edge.", "The masses are averaged over magnetic domains.", "A density-of-states mass is that of one band with both spins which would hold as many carriers.", "The moments are held in their order, which a real crystal may have lost at 300 K. Another order, even of nearly the same energy, can halve or double a heavy mass.", "The magnetic cell is 4 times as large as the crystal's primitive cell. That folds the bands, so the next band can be the same one, brought from another wavevector.", "These masses can depend strongly on the U, and with the same U two codes differed by a quarter in one of our tests. Real carriers in such a crystal may hop as small polarons, which are left out.", "The remaining notes are on the crystal's structure and ground state.", "The gap in r²SCAN+U may be too narrow, but a U on Mo or W can also open a gap in a crystal that is really a metal.", "r²SCAN+U can choose the wrong magnetic order, or give one to a crystal that really has none."], "caution": "Some of these results are doubtful; see the notes after them.", "structure": {"cell": {"a": 15.665, "b": 3.231, "c": 4.005, "beta": 104.56}, "sites": [["Nb", "4i", 0.3292, 0, 0.3425], ["Mo", "2a", 0, 0, 0], ["O", "4i", 0.1139, 0, 0.8097], ["O", "4i", 0.2671, 0, 0.754], ["O", "4i", 0.4355, 0, 0.7101]], "relaxed_in": "r²SCAN+U (U = 2.7 eV on Mo)", "starting_structure": "a calculated one from the Alexandria database"}, "values": {"electron_mass_mₑ": 2.5, "electron_masses_by_direction_mₑ": {"along b": 1.4, "at 28° from [101]": 3.3, "at 28° from c": 6.1}, "electron_density_of_states_mass_mₑ": 3.1, "effective_density_of_conduction_states_at_300_K_per_cm3": 1.3e+20, "distance_to_the_next_conduction_band_of_its_spin_eV": 0.01, "distance_to_the_conduction_bottom_of_the_other_spin_eV": 0.14, "hole_mass_mₑ": 4.2, "hole_masses_by_direction_mₑ": {"at 34° from the normal to the ab plane": 3.2, "along b": 3.5, "at 21° from [10−1]": 9.0}, "hole_density_of_states_mass_mₑ": 4.8, "effective_density_of_valence_states_at_300_K_per_cm3": 2.6e+20, "distance_to_the_next_valence_band_of_its_spin_eV": 0.01, "distance_to_the_valence_top_of_the_other_spin_eV": 1.04}, "ground_state": {"method": "r²SCAN+U", "program": "dft", "energy_above_hull_meV_per_atom": 85, "magnetic_order": "ferrimagnetic"}, "notes_on_the_results": {"notes": ["The gap of these bands, 0.16 eV, is well under HSE06's, 0.69, but HSE06 can overstate the gaps of such compounds, so either may be the nearer.", "The real crystal may be a metal, without these band edges.", "The remaining notes are on the crystal's structure and ground state.", "The lowest calculated mixture of competing phases rests on the fitted energy of Mo, with which that metal's compounds are usually off by 0.1 eV for each of its atoms, and seldom by over 0.3. Alloys and other metal-rich compounds of Mo are left out in r²SCAN+U, and one of them might lower the mixture.", "A distortion to a lower symmetry shifts atoms by up to 0.08 Å, which is averaged out in the structure that is given.", "A U works against bonds between atoms of Mo or W, and favours moments in their place: in our tests with r²SCAN, it removed the pairs of MoO₂'s measured structure, and took the real La₂Mo₂O₇ from 9 to 67 meV per atom above the hull. Here such atoms have moments and lie near enough to bond, so those moments, the structure and any gap may be false, and the crystal may seem more stable than it is."], "on_the_method": {"known_error": "We have no test on magnets or on bands as narrow as its holes', whose masses depend strongly on the functional and the U, and whose real carriers often hop as small polarons."}}, "run_times": {"this_property": ["r²SCAN+U single point with band energies, 6 runs (36 atoms, 120 k-points, spin-polarised): from 54 s (bands at 2 k-points) to 2.6 min (bands at 320 k-points) on 16 vCPUs (AMD EPYC), summing to 12 min.", "BoltzTraP2, band interpolation and Boltzmann transport (36 atoms, 13 bands, 602 irreducible k-points): 9 s on 4 vCPUs (Intel Xeon).", "Together these used 3.2 vCPU-hours."]}}